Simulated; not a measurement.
{"material": "ErGa₃ on AlN(000-1)", "family": "contacts to nitride semiconductors", "design": {"semiconductor": "AlN", "face": "(000-1)", "contact": "ErGa3"}, "name": "ErGa₃ on AlN(000-1)", "semiconductor": "AlN", "semiconductor_face": "(000-1)", "contact": "ErGa3", "contact_structure": "relaxed from COD 1525486", "contact_space_group": "Pm-3m", "spin": "none, so any magnetic order is left out", "terminating_element": null, "segregated_element": null, "method": "Periodic cells of alternating semiconductor and contact, each with two interfaces and its own orientation of the contact, which takes the strain. The learned potential PET-MAD chose each cell's endings and arrangement. Our DFT code then relaxed all but the semiconductor's middle in r²SCAN (PAW, 480 eV). A barrier joins r²SCAN's Fermi level to the bulk's HSE06 band edges through the electrostatic potential in that middle, with spin–orbit coupling in the valence edge. It is the named face's, and the interface energy is the mean of that face's and the opposite one's. The interface energy is against the bulk semiconductor and the strained contact, whose strain energy is the learned potential's, at the chemical potentials given, which are in the middle of any range that is left free, and against the pure element for any added atoms. That with no reservoir has each cell at the potentials that favour it least, of those that the two crystals allow. A relaxation has settled once its forces are under 0.12 eV/Å and the next step promises under 0.03 eV, or once they are under 0.35 eV/Å and two steps have gained under 0.03 eV.", "check_against_measurements": {"summary": "This method failed its comparison with measurements on such contacts. Against published electron barriers of 13 contacts on GaN and AlN, it was 1.16 eV off (root mean square), though studies of n-type and p-type layers differ by more than that among themselves. Within one study, the difference between two contacts was 1.00 eV off, which is worse than the 0.42 eV of predicting none. AlGaN₂, BN, most compounds and interface energies are unchecked. That comparison came before the search was made to favour stoichiometric faces, and a rerun of most of its cases was still worse than predicting none. The calculated gaps of GaN and AlN are 3.15 and 5.61 eV, against a measured 3.43 (Liu et al., MRS Proceedings) and 6.02 (Physical Review B 82, 075208, 2010). So these values are this method's, and aren't known to be a real contact's.", "properties": {}}, "known_limit": "Where our DFT code holds a lanthanide's 4f shell in the core, it uses pslibrary's PAW files with an added f projector. That projector was set by agreement with VASP, so a repeat in VASP isn't wholly independent.", "notes": ["with one cell, the barrier is that of the arrangement found, and another search could give a different one", "on this polar face the barrier is rough, as the potential's slope in the semiconductor's middle is followed in a straight line to the face", "the 4f electrons of Er are held in the core, as for a trivalent atom", "every interface is clean and at 0 K; the search lets the outer 3 to 4 Å of each crystal mix, which for a reactive metal can take up most or all of the contact, as that may be only 11 Å thick", "the search is short and can miss the lowest arrangement, and the barriers have no image lowering or band bending", "the k-mesh is shifted to leave out the zone's centre, so states at a band's very edge aren't sampled; a negative barrier means that the Fermi level lies in the band, and its size is rough", "VASP supplied the band edges' small steps from the k-mesh to the true extrema, and the spin–orbit shift", "the learned potential was given Y in place of Er", "in choosing the cells, any more or less N than a stoichiometric face has was priced at whichever end of the semiconductor's range of chemical potentials favours it least", "the search could add or remove outer atoms, so the element that meets the contact needn't be the one that usually ends this face"], "electron_barrier_eV": 2.14, "hole_barrier_eV": 3.47, "hse06_band_gap_eV": 5.61, "interface_energy_J_per_m2": 1.43, "interface_energy_with_no_reservoir_J_per_m2": 2.21, "values_are": "means over the cells", "cells_without_a_result": 0, "barrier_standard_error_eV": 0.27, "barrier_standard_error_is": "from the 0.27 eV by which such a contact's cells usually scatter", "chemical_potentials_against_the_elements_eV": {"Al": -1.63, "N": -1.63, "Er": -1.09, "Ga": -0.36}, "cells": [{"contact_face": "(111)", "contact_strains_percent": [4.5, 4.5], "area_angstrom2": 33.4, "formula": "Al36Er8Ga15N36", "electron_barrier_eV": 2.14, "hole_barrier_eV": 3.47, "interface_energy_J_per_m2": 1.43, "rough_electron_barrier_at_the_opposite_face_eV": 2.21, "k_mesh": [6, 6, 1], "largest_force_eV_per_angstrom": 0.04, "relaxation_settled": true, "thickest_mixed_layer_angstrom": 0.0, "contact_atoms": 23, "contact_atoms_over_3.6_angstrom_from_the_semiconductors": 16, "structure_from_the_learned_potential": {"lattice_angstrom": [[6.212, 0.0, 0.0], [3.106, 5.38, 0.0], [2.31, 1.361, 37.214]], "species": ["Ga", "Ga", "Ga", "Er", "Er", "Er", "Ga", "Ga", "Al", "Al", "Al", "Al", "N", "N", "N", "N", "Al", "Al", "Al", "Al", "N", "N", "N", "N", "Al", "Al", "Al", "Al", "N", "N", "N", "N", "Al", "Al", "Al", "Al", "N", "N", "N", "N", "Al", "Al", "Al", "Al", "N", "N", "N", "N", "Al", "Al", "Al", "Al", "N", "N", "N", "N", "Al", "Al", "Al", "Al", "N", "N", "N", "N", "Al", "Al", "Al", "Al", "N", "N", "N", "N", "Al", "Al", "Al", "Al", "N", "N", "N", "N", "Ga", "Er", "Er", "Er", "Ga", "Ga", "Ga", "Ga", "Ga", "Ga", "Er", "Ga", "Ga", "Ga", "Er"], "cartesian_positions_angstrom": [[5.408, 5.201, -15.617], [7.211, 2.075, -15.619], [3.617, 2.087, -15.33], [8.518, 4.915, -15.376], [5.669, 3.258, -13.449], [1.698, 0.969, -12.922], [4.656, 0.599, -12.526], [2.864, 3.713, -12.525], [7.784, 2.736, -10.293], [6.264, 5.369, -10.288], [4.624, 2.67, -10.238], [9.29, 5.363, -10.222], [1.565, 0.901, -9.788], [6.196, 3.575, -9.713], [3.11, 3.588, -9.599], [4.663, 0.9, -9.6], [1.557, 0.899, -7.776], [6.204, 3.581, -7.754], [4.661, 0.899, -7.701], [3.109, 3.585, -7.7], [6.202, 5.375, -7.195], [7.756, 2.682, -7.194], [0.016, 0.008, -7.178], [4.665, 2.692, -7.161], [0.007, 0.003, -5.257], [7.761, 2.685, -5.264], [6.207, 5.377, -5.264], [4.663, 2.691, -5.249], [4.657, 0.892, -4.697], [6.214, 3.587, -4.69], [1.556, 0.897, -4.688], [3.103, 3.586, -4.697], [4.659, 0.897, -2.781], [6.212, 3.586, -2.781], [1.553, 0.897, -2.781], [3.106, 3.586, -2.781], [0.0, 0.0, -2.193], [7.765, 2.69, -2.193], [6.212, 5.38, -2.193], [4.659, 2.69, -2.193], [0.0, 0.0, -0.294], [7.765, 2.69, -0.294], [6.212, 5.38, -0.294], [4.659, 2.69, -0.294], [4.659, 0.897, 0.294], [6.212, 3.586, 0.294], [1.553, 0.897, 0.294], [3.106, 3.586, 0.294], [4.659, 0.897, 2.193], [6.212, 3.586, 2.193], [1.553, 0.897, 2.193], [3.106, 3.586, 2.193], [0.0, 0.0, 2.781], [7.765, 2.69, 2.781], [6.212, 5.38, 2.781], [4.659, 2.69, 2.781], [0.002, 0.001, 4.673], [7.766, 2.688, 4.673], [6.212, 5.38, 4.673], [4.66, 2.69, 4.67], [4.659, 0.898, 5.281], [6.211, 3.585, 5.28], [1.553, 0.896, 5.29], [3.107, 3.586, 5.281], [6.215, 3.588, 7.161], [4.659, 0.894, 7.161], [3.103, 3.588, 7.162], [1.553, 0.897, 7.178], [6.22, 5.375, 7.781], [9.31, 5.374, 7.784], [7.765, 2.699, 7.783], [4.66, 2.69, 7.79], [4.662, 2.689, 9.658], [6.218, 5.378, 9.656], [9.314, 5.376, 9.661], [7.768, 2.696, 9.661], [1.554, 0.897, 10.156], [4.658, 0.889, 10.395], [6.219, 3.592, 10.394], [3.101, 3.59, 10.4], [1.555, 0.89, 12.082], [7.753, 4.488, 12.12], [4.634, 2.7, 12.518], [1.505, 0.899, 14.751], [2.868, 3.709, 14.739], [6.38, 3.714, 14.712], [4.618, 0.664, 14.738], [7.734, 2.802, 17.058], [6.261, 5.347, 17.064], [9.255, 5.372, 17.129], [4.631, 2.7, 16.956], [4.6, 4.516, 19.391], [6.186, 1.764, 19.392], [2.988, 1.748, 19.356], [7.68, 4.456, 19.563]]}, "structure_relaxed_in_r2scan": {"lattice_angstrom": [[6.212, 0.0, 0.0], [3.106, 5.38, 0.0], [2.289, 1.348, 36.933]], "species": ["Ga", "Ga", "Ga", "Er", "Er", "Er", "Ga", "Ga", "Al", "Al", "Al", "Al", "N", "N", "N", "N", "Al", "Al", "Al", "Al", "N", "N", "N", "N", "Al", "Al", "Al", "Al", "N", "N", "N", "N", "Al", "Al", "Al", "Al", "N", "N", "N", "N", "Al", "Al", "Al", "Al", "N", "N", "N", "N", "Al", "Al", "Al", "Al", "N", "N", "N", "N", "Al", "Al", "Al", "Al", "N", "N", "N", "N", "Al", "Al", "Al", "Al", "N", "N", "N", "N", "Al", "Al", "Al", "Al", "N", "N", "N", "N", "Ga", "Er", "Er", "Er", "Ga", "Ga", "Ga", "Ga", "Ga", "Ga", "Er", "Ga", "Ga", "Ga", "Er"], "cartesian_positions_angstrom": [[5.431, 5.197, -15.511], [7.22, 2.098, -15.512], [3.643, 2.098, -15.233], [8.56, 4.937, -15.333], [5.711, 3.293, -13.38], [1.646, 0.947, -12.882], [4.669, 0.631, -12.579], [2.887, 3.72, -12.579], [7.775, 2.74, -10.309], [6.261, 5.362, -10.308], [4.634, 2.676, -10.293], [9.286, 5.361, -10.267], [1.565, 0.902, -9.776], [6.202, 3.58, -9.69], [3.109, 3.582, -9.608], [4.657, 0.902, -9.608], [1.556, 0.898, -7.803], [6.204, 3.582, -7.772], [4.657, 0.899, -7.734], [3.107, 3.583, -7.734], [6.2, 5.376, -7.181], [7.756, 2.68, -7.181], [0.011, 0.006, -7.174], [4.662, 2.691, -7.154], [0.005, 0.003, -5.271], [7.76, 2.685, -5.274], [6.205, 5.378, -5.274], [4.66, 2.691, -5.263], [4.657, 0.893, -4.685], [6.213, 3.587, -4.68], [1.553, 0.897, -4.678], [3.102, 3.586, -4.685], [4.659, 0.897, -2.781], [6.212, 3.586, -2.781], [1.553, 0.897, -2.781], [3.106, 3.586, -2.781], [0.0, 0.0, -2.193], [7.765, 2.69, -2.193], [6.212, 5.38, -2.193], [4.659, 2.69, -2.193], [0.0, 0.0, -0.294], [7.765, 2.69, -0.294], [6.212, 5.38, -0.294], [4.659, 2.69, -0.294], [4.659, 0.897, 0.294], [6.212, 3.586, 0.294], [1.553, 0.897, 0.294], [3.106, 3.586, 0.294], [4.659, 0.897, 2.193], [6.212, 3.586, 2.193], [1.553, 0.897, 2.193], [3.106, 3.586, 2.193], [0.0, 0.0, 2.781], [7.765, 2.69, 2.781], [6.212, 5.38, 2.781], [4.659, 2.69, 2.781], [0.002, 0.001, 4.683], [7.764, 2.688, 4.683], [6.21, 5.381, 4.683], [4.659, 2.69, 4.678], [4.659, 0.898, 5.268], [6.21, 3.586, 5.268], [1.552, 0.897, 5.282], [3.107, 3.586, 5.269], [6.216, 3.59, 7.167], [4.658, 0.892, 7.167], [3.101, 3.589, 7.167], [1.552, 0.898, 7.194], [6.221, 5.375, 7.759], [9.307, 5.374, 7.76], [7.764, 2.702, 7.761], [4.659, 2.691, 7.761], [4.66, 2.691, 9.645], [6.216, 5.378, 9.666], [9.311, 5.377, 9.667], [7.765, 2.697, 9.669], [1.552, 0.898, 10.116], [4.657, 0.894, 10.351], [6.216, 3.591, 10.352], [3.103, 3.588, 10.352], [1.532, 0.887, 12.045], [7.762, 4.492, 12.14], [4.641, 2.698, 12.472], [1.534, 0.907, 14.661], [2.906, 3.705, 14.672], [6.385, 3.706, 14.659], [4.645, 0.693, 14.669], [7.752, 2.799, 16.941], [6.284, 5.344, 16.939], [9.222, 5.345, 16.974], [4.638, 2.697, 16.853], [4.59, 4.502, 19.21], [6.176, 1.756, 19.21], [3.021, 1.766, 19.185], [7.679, 4.455, 19.414]]}}], "notes_on_the_results": {"notes": ["the search could add or remove atoms at the chemical potentials given, as if from a reservoir, and the interface energy includes what that gained; had the two crystals been their only source, with pure elements left over, the same cells would give 2.21 J/m², or less if those elements reacted in turn"]}, "run_times": ["structure search with the learned potential PET-MAD (95 atoms): 487 s on 16 vCPUs (Intel Xeon).", "r²SCAN relaxation in our DFT code (95 atoms): 333 s on 16 vCPUs (Intel Xeon).", "r²SCAN single point in our DFT code (95 atoms): 301 s on 16 vCPUs (Intel Xeon)."]}